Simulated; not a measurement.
{"formula": "Mg2Pd8Sb", "space_group": "C2/m", "property": "electric field gradients and quadrupole couplings", "method": {"name": "r²SCAN", "program": "our DFT code", "known_error": "In our tests on 74 crystals, 83 quadrupole couplings of various elements lay typically 10% from the measured ones, and within 25% four times in five, though small ones can be far off."}, "notes": ["The gradients are for atoms at rest. Vzz is the tensor's principal value of largest size. A coupling is the size of eQVzz/h, for the isotope's tabulated quadrupole moment Q (Stone, IAEA, INDC(NDS)-0833, 2021). A site's number counts its element's sites in the structure's order.", "Spin–orbit coupling is left out, which can move the gradients at and beside Sb. In our tests it moved some heavy elements' by next to nothing, and Bi's in Bi₂Se₃ by over half."], "caution": "Some of these results are doubtful; see the notes after them.", "structure": {"cell": {"a": 14.161, "b": 4.13, "c": 6.075, "beta": 104.04}, "sites": [["Mg", "4i", 0.281, 0, 0.3459], ["Pd", "4i", 0.0942, 0, 0.4554], ["Pd", "4i", 0.1764, 0, 0.9158], ["Pd", "4i", 0.3492, 0, 0.7963], ["Pd", "4i", 0.4603, 0, 0.2656], ["Sb", "2a", 0, 0, 0]], "relaxed_in": "r²SCAN", "starting_structure": "a calculated one from the Alexandria database"}, "values": {"sites": {"Mg": {"Vzz_1e21_V_per_m2": -0.37, "asymmetry": 0.61, "isotope": "25Mg", "quadrupole_coupling_size_MHz": 1.78, "highest_NQR_line_MHz": 0.503}, "Pd1": {"Vzz_1e21_V_per_m2": 2.96, "asymmetry": 0.68, "isotope": "105Pd", "quadrupole_coupling_size_MHz": 47.3, "highest_NQR_line_MHz": 13.2}, "Pd2": {"Vzz_1e21_V_per_m2": 2.71, "asymmetry": 0.81, "isotope": "105Pd", "quadrupole_coupling_size_MHz": 43.3, "highest_NQR_line_MHz": 11.8}, "Pd3": {"Vzz_1e21_V_per_m2": -5.04, "asymmetry": 0.87, "isotope": "105Pd", "quadrupole_coupling_size_MHz": 80.4, "highest_NQR_line_MHz": 21.7}, "Pd4": {"Vzz_1e21_V_per_m2": -4.54, "asymmetry": 0.78, "isotope": "105Pd", "quadrupole_coupling_size_MHz": 72.5, "highest_NQR_line_MHz": 19.9}, "Sb": {"Vzz_1e21_V_per_m2": -8.9, "asymmetry": 0.3, "Vzz_axis": "at 29° to its shortest bond (to Pd)", "isotope": "121Sb", "quadrupole_coupling_size_MHz": 117, "highest_NQR_line_MHz": 34.5}}}, "ground_state": {"method": "r²SCAN", "program": "our DFT code", "energy_above_hull_meV_per_atom": 25, "magnetic_order": "none"}, "notes_on_the_results": {"notes": ["By Löwdin's projections, Sb's p orbital along the axis of Vzz holds 1.11 electrons, and the two across it 1.06 each on average. These counts move charge from anions to cations, so they compare only between sites with like neighbours, and to about 0.03 electron. In our tests an imbalance of under 0.2 electron followed the gradient poorly.", "The gradient at Pd1, Pd2, Pd3 and Pd4 is what is left of large parts that cancel. In our repeats of gradients over 0.3 × 10²¹ V/m² that passed our other checks, our DFT code's and VASP's sizes differed by over a quarter at 3 of 36 sites of Pd and 12 of 55 of Pt.", "At Mg, Pd1, Pd2, Pd3 and Pd4, a coarser mesh of k-points may change the gradient by up to a quarter, or by 0.04 × 10²¹ V/m² where it is small.", "Where the asymmetry is near 1, Vzz's sign and axis say little."]}, "run_times": {"this_property": ["Our DFT code, r²SCAN single point with electric field gradients, 2 runs (11 atoms): 17 s (540 k-points) and 29 s (1,280 k-points) on 16 vCPUs (AMD EPYC).", "Our DFT code, r²SCAN single point (11 atoms, 576 k-points): 23 s on 16 vCPUs (AMD EPYC).", "Together these used 18 vCPU-minutes."]}}